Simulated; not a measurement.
{"formula": "K2ZrTe3", "space_group": "P2_1/c", "property": "Bader charges", "method": {"name": "r²SCAN+rVV10, with Bader's analysis of the density", "program": "our DFT code", "known_error": "In our tests on over 100 crystals, our DFT code's and VASP's mean charges of an element differed by 0.01 e in the median, and by about 0.3 e at most, in perchlorates, where our DFT code's match a calculation with all the electrons."}, "notes": ["A Bader charge is not an oxidation state: in a salt it's usually smaller, and in an alloy it also counts how the atoms share the space.", "Our own script averages the atoms' charges, and gives any maximum of the density on a bond between two like atoms of a non-metal or metalloid to those atoms.", "The values leave out spin–orbit coupling."], "caution": "The crystal's structure or ground state is in some doubt; see the notes after the results.", "structure": {"cell": {"a": 8.745, "b": 14.339, "c": 7.013, "beta": 103.71}, "sites": [["K", "4e", 0.1193, 0.1394, 0.0232], ["K", "4e", 0.3346, 0.0295, 0.6492], ["Zr", "4e", 0.2905, 0.7503, 0.3105], ["Te", "4e", 0.0656, 0.6525, 0.0124], ["Te", "4e", 0.2751, 0.5853, 0.5747], ["Te", "4e", 0.4572, 0.1895, 0.3507]], "relaxed_in": "r²SCAN+rVV10", "starting_structure": "a calculated one from the Materials Project"}, "values": {"mean_charges_e": {"K": 0.8, "Zr": 1.78, "Te": -1.13}, "mean_basin_volumes_Å3": {"K": 23.2, "Zr": 15.3, "Te": 50.6}}, "ground_state": {"method": "r²SCAN+rVV10", "program": "our DFT code", "energy_above_hull_meV_per_atom": 10, "magnetic_order": "none"}, "notes_on_the_results": {"notes": ["The remaining notes are on the crystal's structure and ground state.", "The crystal lies 10 meV per atom above another structure of this formula, one from OQMD in space group P2_1/m.", "The ground state's band edges weren't searched for again with spin–orbit coupling, so its gap with that may be too wide.", "In r²SCAN+rVV10, a gap as narrow as this crystal's is often half the real one, or less."]}, "run_times": {"this_property": ["Our DFT code, r²SCAN+rVV10 single point with Bader charges (24 atoms, 48 k-points): 35 s on 16 vCPUs (AMD EPYC)."]}}